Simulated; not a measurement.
{"formula": "C6H16F2N2O6SU", "space_group": "P-1", "property": "spin–orbit splittings at the band edges", "method": {"name": "r²SCAN with spin–orbit coupling", "program": "dft", "known_error": "In our tests on 11 semiconductors with no atom heavier than tellurium, r²SCAN's split-off energies were typically 5% under the measured ones (in Carrier and Wei, arXiv:cond-mat/0403409), while its gaps are usually too narrow, and its spin splittings have had only one test against measurement (Sakano et al., arXiv:1205.3005)."}, "notes": ["The bands, and so the gap, were made self-consistent with spin–orbit coupling, with no atom moved.", "The crystal has an inversion, which with time reversal keeps every level twofold, so no band's spins are split.", "Coordinates of k are in the reciprocal axes of the conventional cell.", "The remaining notes are on the crystal's structure and ground state.", "The gap in r²SCAN+rVV10 is typically 20 to 30% too narrow, by our tests.", "With spin–orbit coupling a gap in r²SCAN+rVV10 is usually too narrow, so it needn't be nearer the real one than the gap without."], "structure": {"cell": {"a": 6.823, "b": 9.692, "c": 9.899, "alpha": 72.86, "beta": 86.17, "gamma": 78.25}, "sites": [["N", "2i", 0.0051, 0.1128, 0.3214], ["N", "2i", 0.1499, 0.6275, 0.2668], ["H", "2i", 0.0174, 0.0155, 0.1589], ["H", "2i", 0.015, 0.7828, 0.6653], ["H", "2i", 0.0798, 0.54, 0.3125], ["H", "2i", 0.1018, 0.9406, 0.6199], ["H", "2i", 0.1135, 0.3196, 0.1113], ["H", "2i", 0.0888, 0.7099, 0.3124], ["H", "2i", 0.1307, 0.1505, 0.8917], ["H", "2i", 0.1505, 0.5701, 0.0811], ["H", "2i", 0.1432, 0.0556, 0.3593], ["H", "2i", 0.2013, 0.3207, 0.866], ["H", "2i", 0.2357, 0.8721, 0.0636], ["H", "2i", 0.2846, 0.1574, 0.1104], ["H", "2i", 0.2777, 0.7018, 0.8435], ["H", "2i", 0.3009, 0.5923, 0.2893], ["H", "2i", 0.3324, 0.8782, 0.8151], ["H", "2i", 0.4169, 0.7158, 0.0609], ["U", "2i", 0.3998, 0.1982, 0.5373], ["C", "2i", 0.0173, 0.8726, 0.8315], ["C", "2i", 0.098, 0.2515, 0.9245], ["C", "2i", 0.1183, 0.6727, 0.111], ["C", "2i", 0.1317, 0.2169, 0.0826], ["C", "2i", 0.2344, 0.8041, 0.8734], ["C", "2i", 0.2628, 0.7703, 0.0323], ["O", "2i", 0.0887, 0.5899, 0.693], ["O", "2i", 0.2533, 0.4341, 0.5544], ["O", "2i", 0.3294, 0.2629, 0.3561], ["O", "2i", 0.3334, 0.673, 0.517], ["O", "2i", 0.44, 0.4781, 0.7335], ["O", "2i", 0.5126, 0.8738, 0.2848], ["S", "2i", 0.2818, 0.5427, 0.629], ["F", "2i", 0.0928, 0.1705, 0.6131], ["F", "2i", 0.3272, 0.969, 0.5192]], "relaxed_in": "r²SCAN+rVV10", "starting_structure": "a measured one from the Crystallography Open Database"}, "values": {"r²SCAN_gap_without_the_coupling_eV": 2.69, "r²SCAN_gap_with_the_coupling_eV": 2.45, "valence_top_at": "zone-boundary point k = (0, 0.5, 0)", "conduction_bottom_at": "zone-boundary point k = (0, 0.5, 0.5)", "valence_spin_splitting_meV": 0, "valence_spin_splitting_coefficient_α_eV_Å": 0, "conduction_spin_splitting_meV": 0, "conduction_spin_splitting_coefficient_α_eV_Å": 0}, "ground_state": {"method": "r²SCAN+rVV10", "program": "dft", "energy_above_hull_meV_per_atom": 84, "magnetic_order": "none"}, "notes_on_the_results": {"notes": ["Without the coupling, neither edge is a threefold level that lies clear of the other bands, so no split-off energy is given."]}, "run_times": {"this_property": ["r²SCAN single point, 2 runs (68 atoms): 11 s (18 k-points) and 28 s (72 k-points) on 16 vCPUs (AMD EPYC).", "r²SCAN single point with band energies, 2 runs (68 atoms, 18 k-points): 17 s (bands at 14 k-points) and 31 s (bands at 77 k-points) on 16 vCPUs (AMD EPYC).", "r²SCAN+SOC single point with band energies (68 atoms, 18 k-points, with a search for the band edges over many further k-points): 45 s on 16 vCPUs (AMD EPYC).", "Together these used 35 vCPU-minutes."]}}